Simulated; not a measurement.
{"series": "XPS lines: P in place of the X (X is the site's own atom), at the dangling bond that H102 leaves in a stack of HfO₂/SiO₂ on Si(001), and in stacks of the same bonding, by the channel's share of Ge", "what_changes": "the channel's share of Ge. The atom with the hole differs too, as each member says", "about": "These values are gathered from the members' own records, and the series may have further members that aren't given here. A pair of members is compared in the methods that have both. The methods disagree on it if two put it in opposite orders, each by more than any stated margin, and it's otherwise too close to tell if one is within that margin. Signs are counted likewise. A percentage is null where the mean size is within the margin. Agreement between methods doesn't show that they're right.", "quantities": [{"quantity": "the change that the defect makes in an atom's O 1s binding energy, in eV, with the defect in charge 0", "methods_and_checks": [{"for": ["0%: a dangling bond on Si, backed by two Si and one O, with P in place of the Si (built at H102 and Si91), 0.5 Å into the Si from interface 1: O97, bonded to the added P, with bonds to one P and one Si"], "about": "XPS binding energies by ΔSCF in VASP 6.6.1, with plane waves to 420 eV and PAW potentials, in the screened hybrid HSE06, the meta-GGA r²SCAN and the GGA PBEsol, each self-consistent. A binding energy is the total energy with one core electron taken from one atom, less the ground state's, with the atoms held. The valence electrons relax about the hole. The hole is spherical and has no spin, and the other core electrons are frozen, so there are no multiplets, spin–orbit splittings, satellites or widths. The structures were relaxed beforehand in our DFT code's HSE06. The runs have the one k-point (¼, ¼, ¼). The electron leaves the cell, and the hole's periodic images are removed by this study's own solution of Komsa and Pasquarello's model, with the layers' calculated optical permittivities. That leaves a lone hole at its nearest interface, with the thick layer on each side going on for ever, and with any layer of under 8.5 Å between them as it is. No layer has free carriers. The defect has the lowest form that a search found near its site, from starts that were built by rule or proposed by learned potentials. It's named as it was built, and its bonds show what it became. Only a few of the added and near atoms have a hole. Most near ones were picked for a bond to an added atom or for the largest change of their potential in our DFT code, so they aren't typical. Each charge has the spin that a search for lower electronic states found in our DFT code, and keeps it with the hole. Of the charges that stayed at the defect, those given are up to three that HSE06 has lowest as the Fermi level crosses the gap of Si, with the one at its top, and the neutral one of a bare O vacancy. None under −4 was tried, and those over +4 only for some impurities and added protons. The defect's own images are removed by that model too, with static permittivities, and its cell is lined up with the clean stack at the far atoms. Each binding energy is calculated as a difference from the same line in a gas, and put on an absolute scale by the measured O 1s at 539.9 eV in H₂O (as given in Huang, J. Chem. Theory Comput., 20, 7990, 2024). A shift uses no measured value. The valence edge of Si is its bulk's, at the layer's middle in the clean stack, in each functional's own bands, and a crystal's includes spin–orbit coupling. Its distance from this cell's last filled level is our DFT code's, with r²SCAN's for PBEsol. A measurement from the Fermi level is higher by that level's height over the edge. Against measurements, this study's HSE06 values (r²SCAN's at metals) were off on average by 0.32 eV (28.4%) in 55 shifts of atoms at interfaces or defects (with the right sign in 50 of the 51 of 0.3 eV or more), 0.33 eV (12.1%) in 16 shifts between layers (with the right sign in 16 of the 16 of 0.3 eV or more) and 0.42 eV (42% of a typical shift of 1 eV) in 38 lines counted from another element's or from a metal's Fermi level. Our marks are 25% with nine right signs in ten for each of the first two groups, and 0.5 eV for the third. By those, the first misses. Without GeO₂'s values, whose miss led us to change Ge's PAW file, the first group was 0.29 eV (26.6%) off, and the first misses. 49 more measured values have no calculated one. A measured peak's assignment to a bonding is itself often inferred, and some were measured on another shell, as Ga's and Ge's 3d. Of the shifts in the first two groups, O's 12 were 0.50 eV (32.1%) off. As a test of the frozen core, HSE06's shifts between gas molecules were set against all-electron ΔSCF in PySCF: O 1s was, on average over 15 shifts, 0.02 eV (1%) off. Each value is one atom's, in one small model, and atoms of one bonding differ by a few tenths of an eV in a glass. The core is frozen but for the hole."}, {"for": ["25%: a dangling bond on Si, backed by one Ge, one O and one Si, with P in place of the Si (built at H102 and Si91), 0.5 Å into the Si₀.₇₅Ge₀.₂₅ from interface 1: O97, bonded to the added P, with bonds to one P and one Si"], "about": "XPS binding energies by ΔSCF in VASP 6.6.1, with plane waves to 420 eV and PAW potentials, in the screened hybrid HSE06, the meta-GGA r²SCAN and the GGA PBEsol, each self-consistent. A binding energy is the total energy with one core electron taken from one atom, less the ground state's, with the atoms held. The valence electrons relax about the hole. The hole is spherical and has no spin, and the other core electrons are frozen, so there are no multiplets, spin–orbit splittings, satellites or widths. The structures were relaxed beforehand in our DFT code's HSE06. The runs have the one k-point (¼, ¼, ¼). The electron leaves the cell, and the hole's periodic images are removed by this study's own solution of Komsa and Pasquarello's model, with the layers' calculated optical permittivities. That leaves a lone hole at its nearest interface, with the thick layer on each side going on for ever, and with any layer of under 8.5 Å between them as it is. No layer has free carriers. The defect has the lowest form that a search found near its site, from starts that were built by rule or proposed by learned potentials. It's named as it was built, and its bonds show what it became. Only a few of the added and near atoms have a hole. Most near ones were picked for a bond to an added atom or for the largest change of their potential in our DFT code, so they aren't typical. Each charge has the spin that a search for lower electronic states found in our DFT code, and keeps it with the hole. Of the charges that stayed at the defect, those given are up to three that HSE06 has lowest as the Fermi level crosses the gap of Si₀.₇₅Ge₀.₂₅, with the one at its top, and the neutral one of a bare O vacancy. None under −4 was tried, and those over +4 only for some impurities and added protons. The defect's own images are removed by that model too, with static permittivities, and its cell is lined up with the clean stack at the far atoms. Each binding energy is calculated as a difference from the same line in a gas, and put on an absolute scale by the measured O 1s at 539.9 eV in H₂O (as given in Huang, J. Chem. Theory Comput., 20, 7990, 2024). A shift uses no measured value. The valence edge of Si₀.₇₅Ge₀.₂₅ is its bulk's, at the layer's middle in the clean stack, in each functional's own bands, and a crystal's includes spin–orbit coupling. Its distance from this cell's last filled level is our DFT code's, with r²SCAN's for PBEsol. A measurement from the Fermi level is higher by that level's height over the edge. Against measurements, this study's HSE06 values (r²SCAN's at metals) were off on average by 0.32 eV (28.4%) in 55 shifts of atoms at interfaces or defects (with the right sign in 50 of the 51 of 0.3 eV or more), 0.33 eV (12.1%) in 16 shifts between layers (with the right sign in 16 of the 16 of 0.3 eV or more) and 0.42 eV (42% of a typical shift of 1 eV) in 38 lines counted from another element's or from a metal's Fermi level. Our marks are 25% with nine right signs in ten for each of the first two groups, and 0.5 eV for the third. By those, the first misses. Without GeO₂'s values, whose miss led us to change Ge's PAW file, the first group was 0.29 eV (26.6%) off, and the first misses. 49 more measured values have no calculated one. A measured peak's assignment to a bonding is itself often inferred, and some were measured on another shell, as Ga's and Ge's 3d. Of the shifts in the first two groups, O's 12 were 0.50 eV (32.1%) off. As a test of the frozen core, HSE06's shifts between gas molecules were set against all-electron ΔSCF in PySCF: O 1s was, on average over 15 shifts, 0.02 eV (1%) off. Each value is one atom's, in one small model, and atoms of one bonding differ by a few tenths of an eV in a glass. The core is frozen but for the hole."}, {"for": ["50%: a dangling bond on Si, backed by one Ge, one O and one Si, with P in place of the Si (built at H102 and Si91), 0.5 Å into the Si₀.₅Ge₀.₅ from interface 1: O97, bonded to the added P, with bonds to one P and one Si"], "about": "XPS binding energies by ΔSCF in VASP 6.6.1, with plane waves to 420 eV and PAW potentials, in the screened hybrid HSE06, the meta-GGA r²SCAN and the GGA PBEsol, each self-consistent. A binding energy is the total energy with one core electron taken from one atom, less the ground state's, with the atoms held. The valence electrons relax about the hole. The hole is spherical and has no spin, and the other core electrons are frozen, so there are no multiplets, spin–orbit splittings, satellites or widths. The structures were relaxed beforehand in our DFT code's HSE06. The runs have the one k-point (¼, ¼, ¼). The electron leaves the cell, and the hole's periodic images are removed by this study's own solution of Komsa and Pasquarello's model, with the layers' calculated optical permittivities. That leaves a lone hole at its nearest interface, with the thick layer on each side going on for ever, and with any layer of under 8.5 Å between them as it is. No layer has free carriers. The defect has the lowest form that a search found near its site, from starts that were built by rule or proposed by learned potentials. It's named as it was built, and its bonds show what it became. Only a few of the added and near atoms have a hole. Most near ones were picked for a bond to an added atom or for the largest change of their potential in our DFT code, so they aren't typical. Each charge has the spin that a search for lower electronic states found in our DFT code, and keeps it with the hole. Of the charges that stayed at the defect, those given are up to three that HSE06 has lowest as the Fermi level crosses the gap of Si₀.₅Ge₀.₅, with the one at its top, and the neutral one of a bare O vacancy. None under −4 was tried, and those over +4 only for some impurities and added protons. The defect's own images are removed by that model too, with static permittivities, and its cell is lined up with the clean stack at the far atoms. Each binding energy is calculated as a difference from the same line in a gas, and put on an absolute scale by the measured O 1s at 539.9 eV in H₂O (as given in Huang, J. Chem. Theory Comput., 20, 7990, 2024). A shift uses no measured value. The valence edge of Si₀.₅Ge₀.₅ is its bulk's, at the layer's middle in the clean stack, in each functional's own bands, and a crystal's includes spin–orbit coupling. Its distance from this cell's last filled level is our DFT code's, with r²SCAN's for PBEsol. A measurement from the Fermi level is higher by that level's height over the edge. Against measurements, this study's HSE06 values (r²SCAN's at metals) were off on average by 0.32 eV (28.4%) in 55 shifts of atoms at interfaces or defects (with the right sign in 50 of the 51 of 0.3 eV or more), 0.33 eV (12.1%) in 16 shifts between layers (with the right sign in 16 of the 16 of 0.3 eV or more) and 0.42 eV (42% of a typical shift of 1 eV) in 38 lines counted from another element's or from a metal's Fermi level. Our marks are 25% with nine right signs in ten for each of the first two groups, and 0.5 eV for the third. By those, the first misses. Without GeO₂'s values, whose miss led us to change Ge's PAW file, the first group was 0.29 eV (26.6%) off, and the first misses. 49 more measured values have no calculated one. A measured peak's assignment to a bonding is itself often inferred, and some were measured on another shell, as Ga's and Ge's 3d. Of the shifts in the first two groups, O's 12 were 0.50 eV (32.1%) off. As a test of the frozen core, HSE06's shifts between gas molecules were set against all-electron ΔSCF in PySCF: O 1s was, on average over 15 shifts, 0.02 eV (1%) off. Each value is one atom's, in one small model, and atoms of one bonding differ by a few tenths of an eV in a glass. The core is frozen but for the hole."}], "members": [{"member": "0%: a dangling bond on Si, backed by two Si and one O, with P in place of the Si (built at H102 and Si91), 0.5 Å into the Si from interface 1: O97, bonded to the added P, with bonds to one P and one Si", "HSE06": 0.11, "r²SCAN": 0.12, "PBEsol": 0.12}, {"member": "25%: a dangling bond on Si, backed by one Ge, one O and one Si, with P in place of the Si (built at H102 and Si91), 0.5 Å into the Si₀.₇₅Ge₀.₂₅ from interface 1: O97, bonded to the added P, with bonds to one P and one Si", "HSE06": 0.09, "r²SCAN": 0.1, "PBEsol": 0.1}, {"member": "50%: a dangling bond on Si, backed by one Ge, one O and one Si, with P in place of the Si (built at H102 and Si91), 0.5 Å into the Si₀.₅Ge₀.₅ from interface 1: O97, bonded to the added P, with bonds to one P and one Si", "HSE06": 0.09, "r²SCAN": 0.1, "PBEsol": 0.1}], "agreement": {"margin": 0.1, "all methods": {"on_each_member's_sign": {"agree": 1, "disagree": 0, "too_close_to_tell": 2}, "on_each_pair's_order": {"agree": 0, "disagree": 0, "too_close_to_tell": 3}}, "r²SCAN against HSE06": {"on_each_member's_sign": {"agree": 1, "disagree": 0, "too_close_to_tell": 2}, "on_each_pair's_order": {"agree": 0, "disagree": 0, "too_close_to_tell": 3}, "mean_difference": 0.01, "mean_absolute_difference_as_percent_of_the_mean_size": null, "mean_absolute_difference_in_changes_between_members_as_percent_of_their_mean_size": null}, "PBEsol against HSE06": {"on_each_member's_sign": {"agree": 1, "disagree": 0, "too_close_to_tell": 2}, "on_each_pair's_order": {"agree": 0, "disagree": 0, "too_close_to_tell": 3}, "mean_difference": 0.01, "mean_absolute_difference_as_percent_of_the_mean_size": null, "mean_absolute_difference_in_changes_between_members_as_percent_of_their_mean_size": null}}}, {"quantity": "the added atom's P 2p₃/₂ binding energy from the valence edge of the first layer, in eV, with the defect in charge 0", "methods_and_checks": [{"for": ["0%: a dangling bond on Si, backed by two Si and one O, with P in place of the Si (built at H102 and Si91), 0.5 Å into the Si from interface 1: P290, added, with bonds to two Si and one O"], "about": "XPS binding energies by ΔSCF in VASP 6.6.1, with plane waves to 420 eV and PAW potentials, in the screened hybrid HSE06, the meta-GGA r²SCAN and the GGA PBEsol, each self-consistent. A binding energy is the total energy with one core electron taken from one atom, less the ground state's, with the atoms held. The valence electrons relax about the hole. The hole is spherical and has no spin, and the other core electrons are frozen, so there are no multiplets, spin–orbit splittings, satellites or widths. The structures were relaxed beforehand in our DFT code's HSE06. The runs have the one k-point (¼, ¼, ¼). The electron leaves the cell, and the hole's periodic images are removed by this study's own solution of Komsa and Pasquarello's model, with the layers' calculated optical permittivities. That leaves a lone hole at its nearest interface, with the thick layer on each side going on for ever, and with any layer of under 8.5 Å between them as it is. No layer has free carriers. The defect has the lowest form that a search found near its site, from starts that were built by rule or proposed by learned potentials. It's named as it was built, and its bonds show what it became. Only a few of the added and near atoms have a hole. Most near ones were picked for a bond to an added atom or for the largest change of their potential in our DFT code, so they aren't typical. Each charge has the spin that a search for lower electronic states found in our DFT code, and keeps it with the hole. Of the charges that stayed at the defect, those given are up to three that HSE06 has lowest as the Fermi level crosses the gap of Si, with the one at its top, and the neutral one of a bare O vacancy. None under −4 was tried, and those over +4 only for some impurities and added protons. The defect's own images are removed by that model too, with static permittivities, and its cell is lined up with the clean stack at the far atoms. Each binding energy is calculated as a difference from the same line in a gas, and put on an absolute scale by the measured P 2p₃/₂ at 136.87 eV in PH₃ (as given in Perry, J. Am. Chem. Soc., 97, 4899, 1975, on an old scale that is probably about 0.2 eV low). A shift uses no measured value. The valence edge of Si is its bulk's, at the layer's middle in the clean stack, in each functional's own bands, and a crystal's includes spin–orbit coupling. Its distance from this cell's last filled level is our DFT code's, with r²SCAN's for PBEsol. A measurement from the Fermi level is higher by that level's height over the edge. Against measurements, this study's HSE06 values (r²SCAN's at metals) were off on average by 0.32 eV (28.4%) in 55 shifts of atoms at interfaces or defects (with the right sign in 50 of the 51 of 0.3 eV or more), 0.33 eV (12.1%) in 16 shifts between layers (with the right sign in 16 of the 16 of 0.3 eV or more) and 0.42 eV (42% of a typical shift of 1 eV) in 38 lines counted from another element's or from a metal's Fermi level. Our marks are 25% with nine right signs in ten for each of the first two groups, and 0.5 eV for the third. By those, the first misses. Without GeO₂'s values, whose miss led us to change Ge's PAW file, the first group was 0.29 eV (26.6%) off, and the first misses. 49 more measured values have no calculated one. A measured peak's assignment to a bonding is itself often inferred, and some were measured on another shell, as Ga's and Ge's 3d. As a test of the frozen core, HSE06's shifts between gas molecules were set against all-electron ΔSCF in PySCF: P 2p was, on average over 2 shifts, 0.44 eV (8%) too large. Each value is one atom's, in one small model, and atoms of one bonding differ by a few tenths of an eV in a glass. The core is frozen but for the hole."}, {"for": ["25%: a dangling bond on Si, backed by one Ge, one O and one Si, with P in place of the Si (built at H102 and Si91), 0.5 Å into the Si₀.₇₅Ge₀.₂₅ from interface 1: P290, added, with bonds to one Ge, one O and one Si"], "about": "XPS binding energies by ΔSCF in VASP 6.6.1, with plane waves to 420 eV and PAW potentials, in the screened hybrid HSE06, the meta-GGA r²SCAN and the GGA PBEsol, each self-consistent. A binding energy is the total energy with one core electron taken from one atom, less the ground state's, with the atoms held. The valence electrons relax about the hole. The hole is spherical and has no spin, and the other core electrons are frozen, so there are no multiplets, spin–orbit splittings, satellites or widths. The structures were relaxed beforehand in our DFT code's HSE06. The runs have the one k-point (¼, ¼, ¼). The electron leaves the cell, and the hole's periodic images are removed by this study's own solution of Komsa and Pasquarello's model, with the layers' calculated optical permittivities. That leaves a lone hole at its nearest interface, with the thick layer on each side going on for ever, and with any layer of under 8.5 Å between them as it is. No layer has free carriers. The defect has the lowest form that a search found near its site, from starts that were built by rule or proposed by learned potentials. It's named as it was built, and its bonds show what it became. Only a few of the added and near atoms have a hole. Most near ones were picked for a bond to an added atom or for the largest change of their potential in our DFT code, so they aren't typical. Each charge has the spin that a search for lower electronic states found in our DFT code, and keeps it with the hole. Of the charges that stayed at the defect, those given are up to three that HSE06 has lowest as the Fermi level crosses the gap of Si₀.₇₅Ge₀.₂₅, with the one at its top, and the neutral one of a bare O vacancy. None under −4 was tried, and those over +4 only for some impurities and added protons. The defect's own images are removed by that model too, with static permittivities, and its cell is lined up with the clean stack at the far atoms. Each binding energy is calculated as a difference from the same line in a gas, and put on an absolute scale by the measured P 2p₃/₂ at 136.87 eV in PH₃ (as given in Perry, J. Am. Chem. Soc., 97, 4899, 1975, on an old scale that is probably about 0.2 eV low). A shift uses no measured value. The valence edge of Si₀.₇₅Ge₀.₂₅ is its bulk's, at the layer's middle in the clean stack, in each functional's own bands, and a crystal's includes spin–orbit coupling. Its distance from this cell's last filled level is our DFT code's, with r²SCAN's for PBEsol. A measurement from the Fermi level is higher by that level's height over the edge. Against measurements, this study's HSE06 values (r²SCAN's at metals) were off on average by 0.32 eV (28.4%) in 55 shifts of atoms at interfaces or defects (with the right sign in 50 of the 51 of 0.3 eV or more), 0.33 eV (12.1%) in 16 shifts between layers (with the right sign in 16 of the 16 of 0.3 eV or more) and 0.42 eV (42% of a typical shift of 1 eV) in 38 lines counted from another element's or from a metal's Fermi level. Our marks are 25% with nine right signs in ten for each of the first two groups, and 0.5 eV for the third. By those, the first misses. Without GeO₂'s values, whose miss led us to change Ge's PAW file, the first group was 0.29 eV (26.6%) off, and the first misses. 49 more measured values have no calculated one. A measured peak's assignment to a bonding is itself often inferred, and some were measured on another shell, as Ga's and Ge's 3d. As a test of the frozen core, HSE06's shifts between gas molecules were set against all-electron ΔSCF in PySCF: P 2p was, on average over 2 shifts, 0.44 eV (8%) too large. Each value is one atom's, in one small model, and atoms of one bonding differ by a few tenths of an eV in a glass. The core is frozen but for the hole."}, {"for": ["50%: a dangling bond on Si, backed by one Ge, one O and one Si, with P in place of the Si (built at H102 and Si91), 0.5 Å into the Si₀.₅Ge₀.₅ from interface 1: P290, added, with bonds to one Ge, one O and one Si"], "about": "XPS binding energies by ΔSCF in VASP 6.6.1, with plane waves to 420 eV and PAW potentials, in the screened hybrid HSE06, the meta-GGA r²SCAN and the GGA PBEsol, each self-consistent. A binding energy is the total energy with one core electron taken from one atom, less the ground state's, with the atoms held. The valence electrons relax about the hole. The hole is spherical and has no spin, and the other core electrons are frozen, so there are no multiplets, spin–orbit splittings, satellites or widths. The structures were relaxed beforehand in our DFT code's HSE06. The runs have the one k-point (¼, ¼, ¼). The electron leaves the cell, and the hole's periodic images are removed by this study's own solution of Komsa and Pasquarello's model, with the layers' calculated optical permittivities. That leaves a lone hole at its nearest interface, with the thick layer on each side going on for ever, and with any layer of under 8.5 Å between them as it is. No layer has free carriers. The defect has the lowest form that a search found near its site, from starts that were built by rule or proposed by learned potentials. It's named as it was built, and its bonds show what it became. Only a few of the added and near atoms have a hole. Most near ones were picked for a bond to an added atom or for the largest change of their potential in our DFT code, so they aren't typical. Each charge has the spin that a search for lower electronic states found in our DFT code, and keeps it with the hole. Of the charges that stayed at the defect, those given are up to three that HSE06 has lowest as the Fermi level crosses the gap of Si₀.₅Ge₀.₅, with the one at its top, and the neutral one of a bare O vacancy. None under −4 was tried, and those over +4 only for some impurities and added protons. The defect's own images are removed by that model too, with static permittivities, and its cell is lined up with the clean stack at the far atoms. Each binding energy is calculated as a difference from the same line in a gas, and put on an absolute scale by the measured P 2p₃/₂ at 136.87 eV in PH₃ (as given in Perry, J. Am. Chem. Soc., 97, 4899, 1975, on an old scale that is probably about 0.2 eV low). A shift uses no measured value. The valence edge of Si₀.₅Ge₀.₅ is its bulk's, at the layer's middle in the clean stack, in each functional's own bands, and a crystal's includes spin–orbit coupling. Its distance from this cell's last filled level is our DFT code's, with r²SCAN's for PBEsol. A measurement from the Fermi level is higher by that level's height over the edge. Against measurements, this study's HSE06 values (r²SCAN's at metals) were off on average by 0.32 eV (28.4%) in 55 shifts of atoms at interfaces or defects (with the right sign in 50 of the 51 of 0.3 eV or more), 0.33 eV (12.1%) in 16 shifts between layers (with the right sign in 16 of the 16 of 0.3 eV or more) and 0.42 eV (42% of a typical shift of 1 eV) in 38 lines counted from another element's or from a metal's Fermi level. Our marks are 25% with nine right signs in ten for each of the first two groups, and 0.5 eV for the third. By those, the first misses. Without GeO₂'s values, whose miss led us to change Ge's PAW file, the first group was 0.29 eV (26.6%) off, and the first misses. 49 more measured values have no calculated one. A measured peak's assignment to a bonding is itself often inferred, and some were measured on another shell, as Ga's and Ge's 3d. As a test of the frozen core, HSE06's shifts between gas molecules were set against all-electron ΔSCF in PySCF: P 2p was, on average over 2 shifts, 0.44 eV (8%) too large. Each value is one atom's, in one small model, and atoms of one bonding differ by a few tenths of an eV in a glass. The core is frozen but for the hole."}], "members": [{"member": "0%: a dangling bond on Si, backed by two Si and one O, with P in place of the Si (built at H102 and Si91), 0.5 Å into the Si from interface 1: P290, added, with bonds to two Si and one O", "HSE06": 129.52, "r²SCAN": 129.71, "PBEsol": 129.88}, {"member": "25%: a dangling bond on Si, backed by one Ge, one O and one Si, with P in place of the Si (built at H102 and Si91), 0.5 Å into the Si₀.₇₅Ge₀.₂₅ from interface 1: P290, added, with bonds to one Ge, one O and one Si", "HSE06": 129.74, "r²SCAN": 129.92, "PBEsol": 130.08}, {"member": "50%: a dangling bond on Si, backed by one Ge, one O and one Si, with P in place of the Si (built at H102 and Si91), 0.5 Å into the Si₀.₅Ge₀.₅ from interface 1: P290, added, with bonds to one Ge, one O and one Si", "HSE06": 130.0, "r²SCAN": 130.16, "PBEsol": 130.3}], "agreement": {"margin": 0.1, "all methods": {"on_each_member's_sign": {"agree": 3, "disagree": 0}, "on_each_pair's_order": {"agree": 3, "disagree": 0}}, "r²SCAN against HSE06": {"on_each_member's_sign": {"agree": 3, "disagree": 0}, "on_each_pair's_order": {"agree": 3, "disagree": 0}, "mean_difference": 0.177, "mean_absolute_difference_as_percent_of_the_mean_size": 0.1, "mean_absolute_difference_in_changes_between_members_as_percent_of_their_mean_size": 6.3}, "PBEsol against HSE06": {"on_each_member's_sign": {"agree": 3, "disagree": 0}, "on_each_pair's_order": {"agree": 3, "disagree": 0}, "mean_difference": 0.333, "mean_absolute_difference_as_percent_of_the_mean_size": 0.3, "mean_absolute_difference_in_changes_between_members_as_percent_of_their_mean_size": 12.5}}}, {"quantity": "the change that the defect makes in an atom's Si 2p binding energy, in eV, with the defect in charge 0", "methods_and_checks": [{"for": ["0%: a dangling bond on Si, backed by two Si and one O, with P in place of the Si (built at H102 and Si91), 0.5 Å into the Si from interface 1: Si81, bonded to the added P, with bonds to three Si and one P"], "about": "XPS binding energies by ΔSCF in VASP 6.6.1, with plane waves to 420 eV and PAW potentials, in the screened hybrid HSE06, the meta-GGA r²SCAN and the GGA PBEsol, each self-consistent. A binding energy is the total energy with one core electron taken from one atom, less the ground state's, with the atoms held. The valence electrons relax about the hole. The hole is spherical and has no spin, and the other core electrons are frozen, so there are no multiplets, spin–orbit splittings, satellites or widths. The structures were relaxed beforehand in our DFT code's HSE06. The runs have the one k-point (¼, ¼, ¼). The electron leaves the cell, and the hole's periodic images are removed by this study's own solution of Komsa and Pasquarello's model, with the layers' calculated optical permittivities. That leaves a lone hole at its nearest interface, with the thick layer on each side going on for ever, and with any layer of under 8.5 Å between them as it is. No layer has free carriers. The defect has the lowest form that a search found near its site, from starts that were built by rule or proposed by learned potentials. It's named as it was built, and its bonds show what it became. Only a few of the added and near atoms have a hole. Most near ones were picked for a bond to an added atom or for the largest change of their potential in our DFT code, so they aren't typical. Each charge has the spin that a search for lower electronic states found in our DFT code, and keeps it with the hole. Of the charges that stayed at the defect, those given are up to three that HSE06 has lowest as the Fermi level crosses the gap of Si, with the one at its top, and the neutral one of a bare O vacancy. None under −4 was tried, and those over +4 only for some impurities and added protons. The defect's own images are removed by that model too, with static permittivities, and its cell is lined up with the clean stack at the far atoms. Each binding energy is calculated as a difference from the same line in a gas, and put on an absolute scale by the measured Si 2p at 107.3 eV in SiH₄ (as given in Ozaki, arXiv:1607.05544, 2016). A shift uses no measured value. The valence edge of Si is its bulk's, at the layer's middle in the clean stack, in each functional's own bands, and a crystal's includes spin–orbit coupling. Its distance from this cell's last filled level is our DFT code's, with r²SCAN's for PBEsol. A measurement from the Fermi level is higher by that level's height over the edge. Against measurements, this study's HSE06 values (r²SCAN's at metals) were off on average by 0.32 eV (28.4%) in 55 shifts of atoms at interfaces or defects (with the right sign in 50 of the 51 of 0.3 eV or more), 0.33 eV (12.1%) in 16 shifts between layers (with the right sign in 16 of the 16 of 0.3 eV or more) and 0.42 eV (42% of a typical shift of 1 eV) in 38 lines counted from another element's or from a metal's Fermi level. Our marks are 25% with nine right signs in ten for each of the first two groups, and 0.5 eV for the third. By those, the first misses. Without GeO₂'s values, whose miss led us to change Ge's PAW file, the first group was 0.29 eV (26.6%) off, and the first misses. 49 more measured values have no calculated one. A measured peak's assignment to a bonding is itself often inferred, and some were measured on another shell, as Ga's and Ge's 3d. Of the shifts in the first two groups, Si's 36 were 0.20 eV (10.8%) off. As a test of the frozen core, HSE06's shifts between gas molecules were set against all-electron ΔSCF in PySCF: Si 2p was, on average over 5 shifts, 0.26 eV (12%) too large. Each value is one atom's, in one small model, and atoms of one bonding differ by a few tenths of an eV in a glass. The core is frozen but for the hole."}, {"for": ["25%: a dangling bond on Si, backed by one Ge, one O and one Si, with P in place of the Si (built at H102 and Si91), 0.5 Å into the Si₀.₇₅Ge₀.₂₅ from interface 1: Si88, bonded to the added P, with bonds to two Si, one Ge and one P"], "about": "XPS binding energies by ΔSCF in VASP 6.6.1, with plane waves to 420 eV and PAW potentials, in the screened hybrid HSE06, the meta-GGA r²SCAN and the GGA PBEsol, each self-consistent. A binding energy is the total energy with one core electron taken from one atom, less the ground state's, with the atoms held. The valence electrons relax about the hole. The hole is spherical and has no spin, and the other core electrons are frozen, so there are no multiplets, spin–orbit splittings, satellites or widths. The structures were relaxed beforehand in our DFT code's HSE06. The runs have the one k-point (¼, ¼, ¼). The electron leaves the cell, and the hole's periodic images are removed by this study's own solution of Komsa and Pasquarello's model, with the layers' calculated optical permittivities. That leaves a lone hole at its nearest interface, with the thick layer on each side going on for ever, and with any layer of under 8.5 Å between them as it is. No layer has free carriers. The defect has the lowest form that a search found near its site, from starts that were built by rule or proposed by learned potentials. It's named as it was built, and its bonds show what it became. Only a few of the added and near atoms have a hole. Most near ones were picked for a bond to an added atom or for the largest change of their potential in our DFT code, so they aren't typical. Each charge has the spin that a search for lower electronic states found in our DFT code, and keeps it with the hole. Of the charges that stayed at the defect, those given are up to three that HSE06 has lowest as the Fermi level crosses the gap of Si₀.₇₅Ge₀.₂₅, with the one at its top, and the neutral one of a bare O vacancy. None under −4 was tried, and those over +4 only for some impurities and added protons. The defect's own images are removed by that model too, with static permittivities, and its cell is lined up with the clean stack at the far atoms. Each binding energy is calculated as a difference from the same line in a gas, and put on an absolute scale by the measured Si 2p at 107.3 eV in SiH₄ (as given in Ozaki, arXiv:1607.05544, 2016). A shift uses no measured value. The valence edge of Si₀.₇₅Ge₀.₂₅ is its bulk's, at the layer's middle in the clean stack, in each functional's own bands, and a crystal's includes spin–orbit coupling. Its distance from this cell's last filled level is our DFT code's, with r²SCAN's for PBEsol. A measurement from the Fermi level is higher by that level's height over the edge. Against measurements, this study's HSE06 values (r²SCAN's at metals) were off on average by 0.32 eV (28.4%) in 55 shifts of atoms at interfaces or defects (with the right sign in 50 of the 51 of 0.3 eV or more), 0.33 eV (12.1%) in 16 shifts between layers (with the right sign in 16 of the 16 of 0.3 eV or more) and 0.42 eV (42% of a typical shift of 1 eV) in 38 lines counted from another element's or from a metal's Fermi level. Our marks are 25% with nine right signs in ten for each of the first two groups, and 0.5 eV for the third. By those, the first misses. Without GeO₂'s values, whose miss led us to change Ge's PAW file, the first group was 0.29 eV (26.6%) off, and the first misses. 49 more measured values have no calculated one. A measured peak's assignment to a bonding is itself often inferred, and some were measured on another shell, as Ga's and Ge's 3d. Of the shifts in the first two groups, Si's 36 were 0.20 eV (10.8%) off. As a test of the frozen core, HSE06's shifts between gas molecules were set against all-electron ΔSCF in PySCF: Si 2p was, on average over 5 shifts, 0.26 eV (12%) too large. Each value is one atom's, in one small model, and atoms of one bonding differ by a few tenths of an eV in a glass. The core is frozen but for the hole."}, {"for": ["50%: a dangling bond on Si, backed by one Ge, one O and one Si, with P in place of the Si (built at H102 and Si91), 0.5 Å into the Si₀.₅Ge₀.₅ from interface 1: Si88, bonded to the added P, with bonds to three Si and one P"], "about": "XPS binding energies by ΔSCF in VASP 6.6.1, with plane waves to 420 eV and PAW potentials, in the screened hybrid HSE06, the meta-GGA r²SCAN and the GGA PBEsol, each self-consistent. A binding energy is the total energy with one core electron taken from one atom, less the ground state's, with the atoms held. The valence electrons relax about the hole. The hole is spherical and has no spin, and the other core electrons are frozen, so there are no multiplets, spin–orbit splittings, satellites or widths. The structures were relaxed beforehand in our DFT code's HSE06. The runs have the one k-point (¼, ¼, ¼). The electron leaves the cell, and the hole's periodic images are removed by this study's own solution of Komsa and Pasquarello's model, with the layers' calculated optical permittivities. That leaves a lone hole at its nearest interface, with the thick layer on each side going on for ever, and with any layer of under 8.5 Å between them as it is. No layer has free carriers. The defect has the lowest form that a search found near its site, from starts that were built by rule or proposed by learned potentials. It's named as it was built, and its bonds show what it became. Only a few of the added and near atoms have a hole. Most near ones were picked for a bond to an added atom or for the largest change of their potential in our DFT code, so they aren't typical. Each charge has the spin that a search for lower electronic states found in our DFT code, and keeps it with the hole. Of the charges that stayed at the defect, those given are up to three that HSE06 has lowest as the Fermi level crosses the gap of Si₀.₅Ge₀.₅, with the one at its top, and the neutral one of a bare O vacancy. None under −4 was tried, and those over +4 only for some impurities and added protons. The defect's own images are removed by that model too, with static permittivities, and its cell is lined up with the clean stack at the far atoms. Each binding energy is calculated as a difference from the same line in a gas, and put on an absolute scale by the measured Si 2p at 107.3 eV in SiH₄ (as given in Ozaki, arXiv:1607.05544, 2016). A shift uses no measured value. The valence edge of Si₀.₅Ge₀.₅ is its bulk's, at the layer's middle in the clean stack, in each functional's own bands, and a crystal's includes spin–orbit coupling. Its distance from this cell's last filled level is our DFT code's, with r²SCAN's for PBEsol. A measurement from the Fermi level is higher by that level's height over the edge. Against measurements, this study's HSE06 values (r²SCAN's at metals) were off on average by 0.32 eV (28.4%) in 55 shifts of atoms at interfaces or defects (with the right sign in 50 of the 51 of 0.3 eV or more), 0.33 eV (12.1%) in 16 shifts between layers (with the right sign in 16 of the 16 of 0.3 eV or more) and 0.42 eV (42% of a typical shift of 1 eV) in 38 lines counted from another element's or from a metal's Fermi level. Our marks are 25% with nine right signs in ten for each of the first two groups, and 0.5 eV for the third. By those, the first misses. Without GeO₂'s values, whose miss led us to change Ge's PAW file, the first group was 0.29 eV (26.6%) off, and the first misses. 49 more measured values have no calculated one. A measured peak's assignment to a bonding is itself often inferred, and some were measured on another shell, as Ga's and Ge's 3d. Of the shifts in the first two groups, Si's 36 were 0.20 eV (10.8%) off. As a test of the frozen core, HSE06's shifts between gas molecules were set against all-electron ΔSCF in PySCF: Si 2p was, on average over 5 shifts, 0.26 eV (12%) too large. Each value is one atom's, in one small model, and atoms of one bonding differ by a few tenths of an eV in a glass. The core is frozen but for the hole."}], "members": [{"member": "0%: a dangling bond on Si, backed by two Si and one O, with P in place of the Si (built at H102 and Si91), 0.5 Å into the Si from interface 1: Si81, bonded to the added P, with bonds to three Si and one P", "HSE06": 0.33, "r²SCAN": 0.32, "PBEsol": 0.29}, {"member": "25%: a dangling bond on Si, backed by one Ge, one O and one Si, with P in place of the Si (built at H102 and Si91), 0.5 Å into the Si₀.₇₅Ge₀.₂₅ from interface 1: Si88, bonded to the added P, with bonds to two Si, one Ge and one P", "HSE06": 0.26, "r²SCAN": 0.26, "PBEsol": 0.23}, {"member": "50%: a dangling bond on Si, backed by one Ge, one O and one Si, with P in place of the Si (built at H102 and Si91), 0.5 Å into the Si₀.₅Ge₀.₅ from interface 1: Si88, bonded to the added P, with bonds to three Si and one P", "HSE06": 0.26, "r²SCAN": 0.25, "PBEsol": 0.22}], "agreement": {"margin": 0.1, "all methods": {"on_each_member's_sign": {"agree": 3, "disagree": 0}, "on_each_pair's_order": {"agree": 0, "disagree": 0, "too_close_to_tell": 3}}, "r²SCAN against HSE06": {"on_each_member's_sign": {"agree": 3, "disagree": 0}, "on_each_pair's_order": {"agree": 0, "disagree": 0, "too_close_to_tell": 3}, "mean_difference": -0.00667, "mean_absolute_difference_as_percent_of_the_mean_size": 2.4, "mean_absolute_difference_in_changes_between_members_as_percent_of_their_mean_size": null}, "PBEsol against HSE06": {"on_each_member's_sign": {"agree": 3, "disagree": 0}, "on_each_pair's_order": {"agree": 0, "disagree": 0, "too_close_to_tell": 3}, "mean_difference": -0.0367, "mean_absolute_difference_as_percent_of_the_mean_size": 12.9, "mean_absolute_difference_in_changes_between_members_as_percent_of_their_mean_size": null}}}]}